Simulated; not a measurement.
{"formula": "Sr2LaOsO6", "space_group": "P2_1/c", "property": "electric field gradients and quadrupole couplings", "method": {"name": "r²SCAN", "program": "dft", "known_error": "These runs use the DFT code's usual PAW data, as the ground state did."}, "notes": ["The gradients are for atoms at rest. Vzz is the tensor's principal value of largest size. A coupling is the size of eQVzz/h, for the isotope's tabulated quadrupole moment Q (Stone, IAEA, INDC(NDS)-0833, 2021). A site's number counts its element's sites in the structure's order.", "Spin–orbit coupling is left out, which can move the gradients at and beside Os. In our tests it moved some heavy elements' by next to nothing, and Bi's in Bi₂Se₃ by over half.", "We haven't compared a gradient at Os with measurement, so the known error doesn't cover it.", "The gradients are those of the magnetic state, whose order, uneven filling of the orbitals or slight distortion can give a site a gradient or an asymmetry that the structure's symmetry forbids. Where it makes a site's atoms differ, the largest is given. An NQR line leaves out the hyperfine field of that order, which would split it.", "The gradient at Os depends on how its open d shell is filled, which spin–orbit coupling, left out here, can change. In our tests on four salts of Fe with nearly degenerate d orbitals, the splittings were mostly 1.6 to 3 times too large.", "The remaining notes are on the crystal's structure and ground state.", "With spin–orbit coupling a gap in r²SCAN is usually too narrow, so it needn't be nearer the real one than the gap without.", "The magnetic orders were compared without spin–orbit coupling, which is strong on Os, and can change which is lowest.", "r²SCAN can choose the wrong magnetic order, or give one to a crystal that really has none."], "caution": "The crystal's structure or ground state is in some doubt; see the notes after the results.", "structure": {"cell": {"a": 5.87, "b": 6.017, "c": 10.167, "beta": 124.53}, "sites": [["Sr", "4e", 0.2638, 0.0467, 0.75], ["La", "2a", 0, 0, 0], ["Os", "2d", 0.5, 0, 0.5], ["O", "4e", 0.1819, 0.0343, 0.2757], ["O", "4e", 0.2773, 0.6857, 0.0467], ["O", "4e", 0.375, 0.2309, 0.0543]], "relaxed_in": "r²SCAN", "starting_structure": "a calculated one from the Open Quantum Materials Database"}, "values": {"sites": {"Sr": {"Vzz_1e21_V_per_m2": -5.08, "asymmetry": 0.23, "isotope": "87Sr", "quadrupole_coupling_size_MHz": 37.5, "highest_NQR_line_MHz": 6.22}, "La": {"Vzz_1e21_V_per_m2": 3.76, "asymmetry": 0.46, "isotope": "139La", "quadrupole_coupling_size_MHz": 18.7, "highest_NQR_line_MHz": 3.93}, "Os": {"Vzz_1e21_V_per_m2": 2.17, "asymmetry": 0.64, "Vzz_axis": "at 71° to its shortest bond (to O)", "isotope": "189Os", "quadrupole_coupling_size_MHz": 45.2, "highest_NQR_line_MHz": 24.1}, "O1": {"Vzz_1e21_V_per_m2": 5.47, "asymmetry": 0.19, "isotope": "17O", "quadrupole_coupling_size_MHz": 3.39, "highest_NQR_line_MHz": 1.01}, "O2": {"Vzz_1e21_V_per_m2": 4.95, "asymmetry": 0.42, "isotope": "17O", "quadrupole_coupling_size_MHz": 3.06, "highest_NQR_line_MHz": 0.89}, "O3": {"Vzz_1e21_V_per_m2": 5.38, "asymmetry": 0.47, "isotope": "17O", "quadrupole_coupling_size_MHz": 3.33, "highest_NQR_line_MHz": 0.961}}}, "ground_state": {"method": "r²SCAN", "program": "dft", "energy_above_hull_meV_per_atom": 6, "magnetic_order": "antiferromagnetic"}, "notes_on_the_results": {"notes": ["By Löwdin's projections in the DFT code, Os's d orbitals hold 5.68 electrons, and dxy + dx²−y² − (dxz + dyz)/2 − dz² is −0.01, with z along the axis of Vzz. These counts move charge from anions to cations, so they compare only between sites with like neighbours, and to about 0.03 electron. A positive imbalance makes Vzz more positive, but uneven p orbitals, which aren't counted, often outweigh it.", "The remaining notes are on the crystal's structure and ground state.", "Without a U, the gap in r²SCAN of a compound with moments on an open d shell can be several times too narrow."]}, "run_times": {"this_property": ["r²SCAN single point with electric field gradients (20 atoms, 140 k-points, spin-polarised): 3.3 min on 4 vCPUs (Intel Xeon).", "r²SCAN single point (20 atoms, 140 k-points, spin-polarised): 69 s on 16 vCPUs (Intel Xeon).", "Together these used 32 vCPU-minutes."]}}